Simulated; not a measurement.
{"formula": "CeSn3", "space_group": "Pm-3m", "property": "the elastic constants, and the bulk, shear and Young's moduli, in HSE06+D3", "method": {"name": "small strains in HSE06, starting from the crystal as relaxed in HSE06+D3", "program": "dft", "run_in": "HSE06+D3", "in_general": "The crystal is relaxed in HSE06, with D3 dispersion if its ground state is in HSE06+D3 or has layers, chains or molecules, and strained slightly along each independent direction, in its magnetic order. Each cell's atoms are relaxed on a coarse k-mesh, and r²SCAN's change of stress on a fine one corrects for that, except in magnetic, correlated or nearly gapless insulators. The moduli are Hill's means at 0 K. The DFT code relaxes the crystal and each strained cell's atoms, and gives the stresses. Our own scripts combine them and fit the constants."}, "caution": "Some of these results are doubtful; see the notes after them.", "values": {"bulk_modulus_in_HSE06+D3_in_GPa": null, "shear_modulus_in_HSE06+D3_in_GPa": null, "Young's_modulus_in_HSE06+D3_in_GPa": null}, "structure": {"cell": {"a": 4.648}, "sites": [["Ce", "1a", 0, 0, 0], ["Sn", "3c", 0, 0.5, 0.5]], "relaxed_in": "HSE06+D3", "starting_structure": "a measured one from the Crystallography Open Database"}, "notes_on_the_results": {"notes": ["There are no reliable elastic constants in HSE06+D3. A strained cell lies 0.9 meV per atom lower than it would if its stress were linear in the strain, so the stresses give no reliable elastic constants. That can happen where a strain lets an open shell's orbitals or spins settle into another state, or where the crystal is near an instability.", "A linear fit to the stresses all the same gives, in GPa, C₁₁ = 129, C₁₂ = 46.9, C₄₄ = 53.7 (atoms relaxed under strains of about 2%, averaged over magnetic domains). Hill's mean of those gives a bulk modulus of 74.4 GPa and a shear modulus of 48.3 GPa. These numbers may be far off, and don't count as results."]}, "run_times": {"this_calculation": ["r²SCAN+rVV10 relaxation in a fixed cell for the elastic constants, 5 runs (8 atoms, 11×11×11 k-mesh, spin-polarised, 1 step): 52 s to 3.2 min each on 16 vCPUs, summing to 11 min.", "HSE06+D3 relaxation in a fixed cell for the elastic constants, 5 runs (8 atoms, 3×3×3 k-mesh, spin-polarised, 1 step): 43 s to 4.6 min each on 16 vCPUs, summing to 13 min.", "r²SCAN+rVV10 single point for the elastic constants, 9 runs (8 atoms, spin-polarised): from 84 s (3×3×3 k-mesh) to 4.1 min (75 k-points) on 4 vCPUs (Intel Xeon), summing to 23 min.", "r²SCAN+rVV10 single point for the elastic constants, 5 runs (8 atoms, 11×11×11 k-mesh, spin-polarised): 37 s to 2.5 min each on 16 vCPUs, summing to 7.0 min.", "HSE06+D3 single point for the elastic constants, 4 runs (8 atoms, 75 k-points, spin-polarised): 4.3 to 9.6 min each on 16 vCPUs (AMD EPYC), summing to 27 min.", "Together these used 17 vCPU-hours."]}}